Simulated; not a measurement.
{"formula": "Cs2CaPd3F12", "space_group": "R-3m", "property": "relaxed structure and formation energy", "method": {"name": "r²SCAN", "program": "dft", "known_error": "On oxides and halides in our tests, it missed measured formation enthalpies by 0.07 eV per atom and volumes by 1% on average. Its competing phases and elements may have used any of our builds. Put on one zero, their energies agreed within 0.13 meV per atom in nine of ten, but about one magnetic run in fifty ended in another state."}, "notes": ["A learned potential took the relaxation's first steps, and DFT finished it. No distortion of lower symmetry was looked for, except any that an order of spins or orbitals brings, so the crystal may be unstable against one.", "The hull is built from a list of measured and predicted phases of these elements, in the same method. Most of those were relaxed by a learned potential and then loosely by DFT, which in a few left the potential's cell as it was.", "In our tests the cohesive energies of 22 transition metals missed by 0.4 eV per atom on average, and a compound carries its elements' errors in proportion.", "A label such as F1 counts that element's sites, in the structure's order.", "The formation energy is relative to bcc Cs, fcc Ca, fcc Pd (ferromagnetic in r²SCAN, unlike the real metal; the moments lower that metal by about 10 meV per Pd atom) and F₂ molecules.", "Our list of phases has no other structure of this formula, so none was compared.", "Without a U, r²SCAN can turn an insulating oxide or halide with moments into a metal.", "r²SCAN can give a metal moments that are too large, or that the real one lacks, and can choose the wrong order."], "caution": "Some of these results are doubtful; see the notes after them.", "values": {"formation_energy_eV_per_atom": -2.307, "energy_above_hull_meV_per_atom": 50, "cohesive_energy_eV_per_atom": 3.77, "band_gap_eV": 0.0, "states_at_fermi_level_per_eV_per_atom": 0.06, "unenhanced_sommerfeld_coefficient_mJ_per_K2_per_mol_of_atoms": 0.13, "density_g_per_cm3": 4.38, "volume_Å3_per_atom": 17.96, "magnetic_order": "antiferromagnetic", "kind_of_order_is_decided_in_this_method": false, "net_moment_μB_per_formula_unit": 0.0, "dimensions_of_bonding": 3, "is_polar": false, "nearest_neighbours_Å": {"Pd–F": 2.0, "Ca–F": 2.25, "Cs–F": 3.19}, "neighbours": {"Cs": "9 F (3 at 3.19, 3 at 3.34 and 3 at 3.63 Å) [6 more F at 3.93 Å]", "Ca": "6 F at 2.25 Å [CaF₆ octahedron, angles 81 to 99°]", "Pd": "6 F (2 at 2.00 and 4 at 2.08 Å) [PdF₆ octahedron, angles 83 to 97°]", "F1": "2 Pd at 2.08 Å (140° apart) and 2 Cs at 3.34 and 3.63 Å", "F2": "1 Pd at 2.00 Å, 1 Ca at 2.25 Å and 1 Cs at 3.19 Å"}, "shortest_distances_of_other_pairs_Å": {"Ca–Pd": 3.8, "Pd–Pd": 3.91}, "lowest_mixture_of_other_formulas": [{"formula": "Cs2PdF6", "space_group": "Fm-3m", "share_of_atoms": 0.5, "formation_energy_eV_per_atom": -2.358, "structure_is_from": "the Materials Project"}, {"formula": "PdF2", "space_group": "Pa-3", "share_of_atoms": 0.333, "formation_energy_eV_per_atom": -1.412, "structure_is_from": "the Materials Project"}, {"formula": "CaF2", "space_group": "Fm-3m", "share_of_atoms": 0.167, "formation_energy_eV_per_atom": -4.245, "structure_is_from": "the Materials Project"}], "energy_above_that_mixture_meV_per_atom": 50}, "structure": {"cell": {"a": 7.823, "c": 18.304}, "sites": [["Cs", "6c", 0, 0, 0.3813], ["Ca", "3a", 0, 0, 0], ["Pd", "9d", 0.5, 0, 0.5], ["F", "18h", 0.1326, 0.8674, 0.1796], ["F", "18h", 0.1462, 0.8538, 0.9417]], "relaxed_in": "r²SCAN", "before_relaxation": {"source": "a calculated one from the Alexandria database", "space_group": "R-3m", "cell": {"a": 8.052, "c": 18.135}, "sites": [["Cs", "6c", 0, 0, 0.375], ["Ca", "3a", 0, 0, 0], ["Pd", "9d", 0.5, 0, 0.5], ["F", "18h", 0.1245, 0.8755, 0.1771], ["F", "18h", 0.1473, 0.8527, 0.9435]]}}, "notes_on_the_results": {"notes": ["The states at the Fermi level are averaged over about 0.1 eV. Its bands overlap so little that this average may be what gives it most of them, so they and the Sommerfeld coefficient are only rough.", "Through its 6 F, Ca shares corners with 6 Pd. Through its 6 F, Pd shares corners with 2 Ca and 4 Pd (Pd–F–Pd 140°). That count leaves out Cs.", "The PdF₂ in the mixture lies 2 meV per atom below its usual form, which is in space group P4_2/mnm (COD 2310524).", "The magnetic order is undecided, since the lowest states are too close to rank with confidence.", "In its magnetic order, a distortion strains the crystal by up to 2.7% and shifts atoms by up to 0.10 Å, which is averaged out in the structure that is given. Before that averaging, 2/3 of Pd has 6 F (4 at 2.04 and 2 at 2.14 Å) and 1/3 has 6 F (2 at 1.93 and 4 at 2.06 Å).", "Any gap is under 0.05 eV, as the valence and conduction bands touch or nearly do. They are at most 0.01 eV apart."]}, "run_times": {"relaxation_and_ground_state": ["The learned potential PET-MAD, first guess at the structure, which DFT may not use (18 atoms): 12 s on 4 vCPUs (Intel Xeon).", "r²SCAN single point, 5 runs (18 atoms): from 7 s (4×4×4 k-mesh, light settings) to 38 s (4×4×4 k-mesh, spin-polarised, light settings) on 4 vCPUs, summing to 1.7 min.", "r²SCAN single point, 16 runs (spin-polarised): from 10 s (36 atoms, 32 k-points, light settings) to 2.1 min (36 atoms, 200 k-points) on 16 vCPUs, summing to 8.9 min.", "r²SCAN relaxation, 7 runs (spin-polarised): from 16 s (18 atoms, 5×5×5 k-mesh, 6 steps) to 4.8 min (36 atoms, 108 k-points, 15 steps) on 16 vCPUs (Intel Xeon), summing to 9.3 min.", "r²SCAN single point (36 atoms, 32 k-points, spin-polarised, light settings): 42 s on 16 vCPUs (Intel Xeon).", "r²SCAN single point with band energies, 3 runs (36 atoms, 200 k-points, spin-polarised): from 93 s (bands at 26 k-points) to 2.9 min (bands at 34 k-points) on 16 vCPUs, summing to 6.4 min.", "Together these used 6.9 vCPU-hours."]}}